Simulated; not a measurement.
{"formula": "Mg2InIrO6", "space_group": "R3", "property": "relaxed structure and formation energy", "method": {"name": "r²SCAN", "program": "our DFT code", "known_error": "On oxides and halides in our tests, it missed measured formation enthalpies by 0.07 eV per atom and volumes by 1% on average. Its competing phases and elements may have used any of our builds. Put on one zero, their energies agreed within 0.13 meV per atom in nine of ten, but about one magnetic run in fifty ended in another state."}, "notes": ["A learned potential took the relaxation's first steps, and DFT finished it. No distortion of lower symmetry was looked for, except any that an order of spins or orbitals brings, so the crystal may be unstable against one.", "The values with spin–orbit coupling rest on a further run, with no atom moved and the spins started along c. All the others leave it out. In our tests on six compounds, our DFT code and VASP differed by 0.01 eV per atom on average in the coupling's effect on the formation energy.", "The hull is built from a list of measured and predicted phases of these elements, in the same method. Most of those were relaxed by a learned potential and then loosely by DFT, which in a few left the potential's cell as it was.", "In our tests the cohesive energies of 22 transition metals missed by 0.4 eV per atom on average, and a compound carries its elements' errors in proportion.", "A label such as Mg1 counts that element's sites, in the structure's order.", "Our list of phases has no other structure of this formula, so none was compared.", "Its gap is called direct or indirect in the zone of the magnetic cell, which is twice as large as the crystal's primitive cell and folds its bands.", "The magnetic orders were compared without spin–orbit coupling, which is strong on Ir, and can change which is lowest.", "r²SCAN can choose the wrong magnetic order, or give one to a crystal that really has none."], "caution": "Some of these results are doubtful; see the notes after them.", "values": {"formation_energy_eV_per_atom": -1.887, "energy_above_hull_meV_per_atom": 74, "cohesive_energy_eV_per_atom": 4.89, "band_gap_eV": 0.3, "gap_is_direct": false, "least_direct_gap_eV": 0.36, "density_g_per_cm3": 6.79, "volume_Å3_per_atom": 11.04, "magnetic_order": "antiferromagnetic", "kind_of_order_is_decided_in_this_method": true, "net_moment_μB_per_formula_unit": 0.0, "formation_energy_with_spin_orbit_eV_per_atom": -1.903, "band_gap_with_spin_orbit_eV": 0.3, "dimensions_of_bonding": 3, "is_polar": true, "nearest_neighbours_Å": {"Ir–O": 1.97, "Mg–O": 2.01, "In–O": 2.1}, "neighbours": {"Mg1": "6 O (3 at 2.01 and 3 at 2.17 Å) [MgO₆ octahedron, angles 80 to 103°]", "Mg2": "6 O (3 at 2.04 and 3 at 2.19 Å) [MgO₆ octahedron, angles 74 to 104°]", "In": "6 O (3 at 2.10 and 3 at 2.26 Å) [InO₆ octahedron, angles 79 to 104°]", "Ir": "6 O (3 at 1.97 and 3 at 1.99 Å) [IrO₆ octahedron, angles 83 to 98°]", "O1": "1 Ir at 1.99 Å, 2 Mg at 2.01 and 2.19 Å and 1 In at 2.10 Å", "O2": "1 Ir at 1.97 Å, 2 Mg at 2.04 and 2.17 Å and 1 In at 2.26 Å"}, "shortest_distances_of_other_pairs_Å": {"Mg–Ir": 2.86, "Mg–In": 2.93, "In–Ir": 3.71, "Mg–Mg": 3.75}, "lowest_mixture_of_other_formulas": [{"formula": "MgIr2O6", "space_group": "P4_2/mnm", "share_of_atoms": 0.45, "formation_energy_eV_per_atom": -1.348, "structure_is_by_analogy": true}, {"formula": "MgO", "space_group": "Fm-3m", "share_of_atoms": 0.3, "formation_energy_eV_per_atom": -2.973, "structure_is_from": "the Materials Project"}, {"formula": "In2O3", "space_group": "Ia-3", "share_of_atoms": 0.25, "formation_energy_eV_per_atom": -1.851, "structure_is_from": "the Materials Project"}], "energy_above_that_mixture_meV_per_atom": 74}, "structure": {"cell": {"a": 5.22, "c": 14.03}, "sites": [["Mg", "3a", 0, 0, 0], ["Mg", "3a", 0, 0, 0.4927], ["In", "3a", 0, 0, 0.209], ["Ir", "3a", 0, 0, 0.6963], ["O", "9b", 0.0121, 0.7154, 0.6049], ["O", "9b", 0.0256, 0.3394, 0.7658]], "relaxed_in": "r²SCAN", "before_relaxation": {"source": "a calculated one from the Alexandria database", "space_group": "R3", "cell": {"a": 5.286, "c": 14.192}, "sites": [["Mg", "3a", 0, 0, 0], ["Mg", "3a", 0, 0, 0.4916], ["In", "3a", 0, 0, 0.2089], ["Ir", "3a", 0, 0, 0.6954], ["O", "9b", 0.0138, 0.7162, 0.6044], ["O", "9b", 0.0247, 0.3387, 0.765]]}}, "notes_on_the_results": {"notes": ["Through its 6 O, Mg1 shares a face with 1 In, edges with 3 Ir, and corners with 6 Mg (Mg–O–Mg 126 to 135°) and 3 In. Through its 6 O, Mg2 shares a face with 1 Ir, edges with 3 In, and corners with 6 Mg (Mg–O–Mg 126 to 135°) and 3 Ir. Through its 6 O, In shares a face with 1 Mg, edges with 3 Mg, and corners with 3 Mg and 6 Ir. Through its 6 O, Ir shares a face with 1 Mg, edges with 3 Mg, and corners with 3 Mg and 6 In.", "The formation energy is relative to hcp Mg, tetragonal In, fcc Ir and O₂ molecules.", "In its magnetic order, a distortion strains the crystal by up to 0.8% and shifts atoms by up to 0.05 Å, which is averaged out in the structure that is given. Before that averaging, Ir has 6 O at 1.91 to 2.01 Å.", "Spin–orbit coupling changes the gap by at most a third, and on average narrows the direct gaps by under a third of the least one, so the bands are taken not to be inverted by it.", "Without a U, the gap in r²SCAN of a compound with moments on an open d shell can be several times too narrow.", "By the formula's charges, its Ir has four 5d electrons, and in an octahedron spin–orbit coupling usually leaves such an ion with no moment (J = 0). So the real crystal may well have no moments on Ir, and no order of them. In our tests K₂OsBr₆ and Ba₂YIrO₆ kept their moments even with the coupling, though both are really non-magnetic (Warzanowski et al., doi:10.1103/PhysRevB.108.125120, 2023; and Hammerath et al., arXiv:1707.06027, 2017)."]}, "run_times": {"relaxation_and_ground_state": ["The learned potential PET-MAD, first guess at the structure, which DFT may not use (10 atoms): 14 s on 4 vCPUs (AMD EPYC).", "Our DFT code, r²SCAN single point, 4 runs (10 atoms): from 11 s (98 k-points, spin-polarised) to 36 s (320 k-points, spin-polarised, light settings) on 4 vCPUs, summing to 82 s.", "Our DFT code, r²SCAN single point, 12 runs (spin-polarised): from 8 s (10 atoms, 392 k-points, light settings) to 85 s (20 atoms, 432 k-points) on 16 vCPUs (AMD EPYC), summing to 5.2 min.", "Our DFT code, r²SCAN relaxation, 6 runs (spin-polarised): from 16 s (10 atoms, 7×7×7 k-mesh, 6 steps) to 60 s (10 atoms, 7×7×7 k-mesh, 10 steps) on 16 vCPUs (AMD EPYC), summing to 4.8 min.", "Our DFT code, r²SCAN single point with band energies, 4 runs (20 atoms, spin-polarised): from 17 s (75 k-points, bands at 15 k-points) to 81 s (256 k-points, bands at 305 k-points) on 16 vCPUs (AMD EPYC), summing to 3.0 min.", "Our DFT code, r²SCAN+SOC single point with band energies, 2 runs (20 atoms, 75 k-points): 38 s (with a search for the band edges over many further k-points) and 42 s (bands at 15 k-points) on 16 vCPUs (AMD EPYC).", "Together these used 3.9 vCPU-hours."]}}